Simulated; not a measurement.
{"formula": "Ba2Au3Ga4Bi", "space_group": "P-4m2", "property": "orbital make-up of the electronic states", "method": {"name": "r²SCAN, with Löwdin's projections of the states", "program": "our DFT code", "known_error": "In our tests on 61 crystals, our DFT code and VASP agreed within 0.05 eV on a centre and 1 point on a share nine times in ten, but another choice of orbitals often changes a share by 10 to 60% of itself, and typically moves a centre by 0.1 eV, or by 0.3 for an early metal's d and 0.7 for a metal's p."}, "notes": ["Our DFT code projects the states on free atoms' orbitals, made orthogonal by Löwdin's method, and our own script averages over energy, so counts and shares are approximate.", "A shell's centre is the mean energy of the middle 80% of its filled states, over all its element's atoms, and its marks are the means around their 10% and 90% points. Its count includes its share of the bonds, so a formally empty shell has one too.", "Energies are from the Fermi level, and states are counted down to −12 eV, or −17 for Ba 5p, Ga 4s, Ga 4p, Bi 6s and Bi 6p. A shell may have gaps between its marks, so its centre is a mean and needn't be a level. Weight in a distant band can pull a mark far out, and the centre too.", "Densities of states are of both spins, and are converged to about 5%, except beside narrow peaks and in dips. Those at the Fermi level are averaged over about 0.1 eV, so beside a steep edge they take in its tail.", "The rest of the states lies in shells that aren't named, such as most elements' outer s, or in no orbital, as between the atoms. Most metals' empty p shells aren't projected on, so their neighbours' counts and shares take in part of that weight.", "The empty d shell of Ba is projected on for the shares, and not for the counts.", "The d shell of Ba is wide enough to take in part of the neighbours' states, so its weight at the Fermi level can be too high.", "These states are calculated without spin–orbit coupling, which would split Au 5d, Ba 5p and Bi 6p."], "values": {"filled_shells": {"Ba 5p": {"electrons_per_atom": 6.0, "centre_eV": -13.67, "lower_mark_eV": -13.9, "upper_mark_eV": -12.8}, "Au 5d": {"electrons_per_atom": 9.6, "centre_eV": -4.82, "lower_mark_eV": -5.9, "upper_mark_eV": -3.7}, "Ga 4s": {"electrons_per_atom": 1.5, "centre_eV": -5.97, "lower_mark_eV": -8.7, "upper_mark_eV": -1.6}, "Ga 4p": {"electrons_per_atom": 2.4, "centre_eV": -2.89, "lower_mark_eV": -8.4, "upper_mark_eV": -0.4}, "Bi 6s": {"electrons_per_atom": 1.7, "centre_eV": -11.14, "lower_mark_eV": -12.7, "upper_mark_eV": -4.5}, "Bi 6p": {"electrons_per_atom": 3.4, "centre_eV": -3.56, "lower_mark_eV": -7.4, "upper_mark_eV": -0.9}}, "states_at_the_fermi_level_per_eV_per_atom": 0.33, "mean_states_per_eV_per_atom_in_ranges_from_the_fermi_level": {"−1.5 to 0 eV": 0.43, "−0.3 to 0 eV": 0.41, "0 to 0.3 eV": 0.41, "0 to 1.5 eV": 0.35}, "shares_at_the_fermi_level_percent": {"Ga 4p": 47, "Ba 5d": 25, "Au 5d": 7, "Bi 6p": 6, "Ga 4s": 5, "Bi 6s": 1, "the rest": 9}, "states_at_the_fermi_level_per_eV_per_atom_of_its_element": {"Ba 5d": 0.42, "Au 5d": 0.075, "Ga 4s": 0.038, "Ga 4p": 0.39, "Bi 6s": 0.019, "Bi 6p": 0.21}}, "structure": {"cell": {"a": 4.689, "c": 10.988}, "sites": [["Ba", "2g", 0, 0.5, 0.2597], ["Au", "1a", 0, 0, 0], ["Au", "2g", 0, 0.5, 0.6147], ["Ga", "1c", 0.5, 0.5, 0.5], ["Ga", "1d", 0, 0, 0.5], ["Ga", "2g", 0, 0.5, 0.8508], ["Bi", "1b", 0.5, 0.5, 0]], "relaxed_in": "r²SCAN", "starting_structure": "a calculated one from the Alexandria database"}, "ground_state": {"method": "r²SCAN", "program": "our DFT code", "energy_above_hull_meV_per_atom": 51, "magnetic_order": "none"}, "notes_on_the_results": {"notes": ["Within 1.5 eV of the Fermi level the density of states, per eV and atom and averaged over about 0.1 eV, is highest (0.60) at −0.40 eV. It stays above half of that from −0.93 to +0.78 eV. Within 1.5 eV of the Fermi level it is lowest (0.22) at +0.90 eV."]}, "run_times": {"this_property": ["Our DFT code, r²SCAN single point with density of states, 2 runs (10 atoms, 256 k-points, 1,176-point k-mesh for the density of states): 34 to 43 s each on 16 vCPUs (AMD EPYC).", "Of these, the runs added for the analysis of the shells (methods run: r²SCAN) used 9.1 vCPU-minutes.", "Of these, the runs added for the analysis of the Fermi level (methods run: r²SCAN) used 11 vCPU-minutes.", "A calculation may also rest on runs that weren't added for it."]}}